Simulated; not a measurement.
{"material": "ZrO2 with Ca on 3.12% of the cation sites and compensating vacancies on 1.56% of the O sites, as a (111) film at -3% biaxial strain", "series": ["Fluorite oxides with 1 Ca on cation sites and 1 anion vacancy, in a cell of 32 formula units, as a (111) film at -3% strain: the host changes", "ZrO2 with 1 X on cation sites and 1 anion vacancy, in a cell of 32 formula units, as a (111) film at -3% strain: the element X changes", "ZrO2 with 1 Ca on cation sites and 1 anion vacancy, in a cell of 32 formula units, as a (111) film: the strain changes"], "method": "Plane-wave PAW DFT in our DFT code, with static nuclei, in a neutral periodic cell of 32 formula units, Zr31CaO63. Structures were searched with the learned potential PET-MAD, which also proposed the steps, and relaxed on r²SCAN+rVV10's forces at the k-point (¼, ¼, ¼). Values in r²SCAN, PBEsol and LDA are each relaxed again in that functional, on its own lattice, and HSE06's are single points on the r²SCAN+rVV10 structures. Energies, gaps and charges are taken on four k-points that include Γ, after a search for lower electronic states, which also tries spin in the main method, and in the others if the gap is narrow. A gap is between the last filled and the first empty level there, a defect's included. The smooth cutoff is centred at 570 eV, or 510 eV in HSE06. The film is a bulk cell with no surfaces, whose plane is held at this strain from the same composition's stress-free polar phase (positive is tensile). It can stretch and shear out of that plane. The polar phase's long axis is a, its polar and spacer layers alternate along b, and its polar axis is c. Space groups are those of the pure oxides. The starting state was tested for a plateau by relaxing its atoms further, towards 0.001 eV/Å, and then its cell if they moved, and any fall of over 0.5 meV per formula unit was kept. The reversed states and any minimum on a route weren't tested so. The cations are in one fixed quasi-random arrangement. Coordinations are Hoppe's effective ones, with their weighted bond lengths. The dopants' and vacancies' sites aren't searched again in the reversed state, so it can differ in energy. Uniform reversal is a climbing elastic band on which the rows of anions along c are held in step, as is the ions' net shift along a and b. The atoms are otherwise free. A barrier is its top over the starting state. That top wasn't tested for a second unstable direction, so a lower way may lie beside it. The polarisation is half the charge that a reversal moves along c, by Berry phases. Those phases, and the images' and the reversed state's energies, are at (¼, ¼, ¼). The steepest slope is the field along c at which the band's own path would run downhill throughout. Nothing is relaxed in a field, so it only estimates the intrinsic coercive field. Real films switch by nuclei and moving walls, at lower fields. The free path holds no atoms, and its barrier depends on the cell's size. It was searched with PET-MAD, on which its way between the saddles rests. The other methods have only the saddle that is highest in the main one.", "known_errors": ["The checks against measurements give mean differences, for r²SCAN+rVV10 unless another method is named. Our marks were set beforehand. A value's is in brackets, and changes between compositions or stresses have to be within 50% of their size, with 80% going the right way.", "The polarisation by the tetragonal route, against spontaneous ones inferred from Y-doped HfO2 films: 12% off on 3 values (mark 20%). This met our marks.", "That polarisation, against √3 times the remanent one of (111) HfO2 films with Ce, Y or Zr: 2.1 times as large on 5 values (mark 20%); the changes are 46% off; 2 of 2 go the right way. This missed our marks. A remanent value counts only the part of a film that is polar and switches.", "The steepest slope of a uniform reversal's energy against its polarisation, on the route where it's least, against the coercive fields along c of (111) HfO2 films with Ce, Y or Zr: 7.7 times as large on 5 values (mark 50%). This missed our marks. Films switch by nuclei and moving walls.", "Barriers have no measured values. Other dopants weren't checked, nor the effects of vacancies or strain.", "VASP's r²SCAN+rVV10 differs by 4% on 22 barriers (of 74 meV per formula unit on average).", "In undoped crystals, on 24 barriers (of 106 meV per formula unit on average), the differences from the RPA are 5% for r²SCAN+rVV10, 7% for r²SCAN, 5% for PBEsol, 9% for LDA and 12% for HSE06.", "The free path is searched twice, the second time harder, and the lower sound one is kept. ", "Our DFT code warns that the Berry phases' mesh is coarse, but 2×2×4 k-points changed 15 polarisations by 0.3% at most.", "Another quasi-random arrangement of the dopants changed 48 uniform barriers by 11% on average, and 37 meV per formula unit at most."], "doubts": ["Some of these results are doubtful; see the notes after them."], "starting_state": {"r²SCAN+rVV10": {"a_b_c_A": [5.206, 5.018, 5.058], "angles_deg": [87.6, 87.8, 87.8], "volume_per_cation_site_A3": 32.96, "by_element": {"Ca": {"coordination": 6.1, "bond_A": 2.281, "bader_charge_e": 1.57}, "Zr": {"coordination": 6.6, "bond_A": 2.122, "bader_charge_e": 2.68}, "O": {"coordination": 3.4, "bond_A": 2.124, "bader_charge_e": -1.34}}, "mean_anion_shifts_from_fluorite_A": {"tetragonal_along_a": 0.338, "polar_along_c": 0.287, "antipolar_along_c": 0.28}, "mean_stress_in_the_plane_GPa": -12.1}, "gap_eV": {"r²SCAN+rVV10": 3.97, "HSE06": 5.11}}, "uniform_reversal": {"by the tetragonal structure": {"motion": "The threefold oxygens go back through their fluorite sites, and the same layers end polar.", "no_band_to_a_reversed_state": "In r²SCAN+rVV10 the reversed state relaxed to a structure nearer to the tetragonal phase. It ended 0.23 Å rms from the pure tetragonal phase, with 0 atoms over 0.7 Å from its sites, and 15% of the way to the polar phase.", "HSE06_along_the_band": {"about": "The r²SCAN+rVV10 top is image 3, where the start is 0. HSE06 was run on each inner image whose r²SCAN+rVV10 energy over the start is positive and exceeds 80% of HSE06's at that top, and its highest counts as its top. Its own path wasn't relaxed.", "energy_by_image_meV_per_formula_unit": {"2": 6.0, "3": 8.4}}, "r²SCAN+rVV10": {"tetragonal_minimum": "a distorted one, in which only 37% of the Hf and Zr that could have eight bonds keep them", "anions'_mean_travel_against_the_cations_A": 0.236, "effective_charge_of_an_anion_over_that_travel_e": -1.97, "images": {"charge_switched_uC_per_cm2": [0.0, 6.6, 12.8, 18.0, 29.2, 38.4, 44.4], "energy_meV_per_formula_unit": [0.0, 4.6, 11.1, 13.6, 2.7, -18.8, -27.6], "largest_force_left_eV_per_A": 0.03}}, "top": {"r²SCAN+rVV10": {"a_b_c_A": [5.216, 5.046, 5.084], "angles_deg": [87.0, 87.4, 87.4], "volume_per_cation_site_A3": 33.35, "by_element": {"Ca": {"coordination": 6.4, "bond_A": 2.293, "bader_charge_e": 1.57}, "Zr": {"coordination": 6.4, "bond_A": 2.119, "bader_charge_e": 2.68}, "O": {"coordination": 3.3, "bond_A": 2.123, "bader_charge_e": -1.34}}, "mean_anion_shifts_from_fluorite_A": {"tetragonal_along_a": 0.31, "polar_along_c": 0.188, "antipolar_along_c": 0.168}, "mean_stress_in_the_plane_GPa": -10.0}, "gap_eV": {"r²SCAN+rVV10": 3.98, "HSE06": 5.13}}}, "with the layers changing roles": {"motion": "The spacer layers turn polar as the polar ones turn into spacers. Halfway is the Pbcn structure, or the tetragonal one where the antipolar shift vanishes.", "no_band_to_a_reversed_state": "In r²SCAN+rVV10 the reversed state relaxed to a structure nearer to the tetragonal phase. It ended 0.24 Å rms from the pure tetragonal phase, with 0 atoms over 0.7 Å from its sites, and 15% of the way to the polar phase."}, "across the cation planes": {"motion": "The threefold oxygens go on through a plane of cations, by the Pbcm structure. That moves charge the opposite way to the other two routes.", "barrier_meV_per_formula_unit": {"r²SCAN+rVV10": 107.6, "r²SCAN": 120.3, "PBEsol": 112.5, "LDA": 111.0, "HSE06": 140.0}, "polarisation_uC_per_cm2": {"r²SCAN+rVV10": 63.8, "r²SCAN": 65.6, "PBEsol": 64.5, "LDA": 67.4}, "steepest_slope_as_a_field_there_and_back_MV_per_cm": {"r²SCAN+rVV10": [12.2, 14.1], "r²SCAN": [13.2, 15.6], "PBEsol": [13.0, 15.9], "LDA": [12.7, 15.5]}, "reversed_state's_energy_meV_per_formula_unit": {"r²SCAN+rVV10": 0.8, "r²SCAN": 1.0, "PBEsol": 0.8, "LDA": -0.2}, "r²SCAN+rVV10": {"polarisation_normal_to_the_film_uC_per_cm2": 38.5, "anions'_mean_travel_against_the_cations_A": 0.669, "effective_charge_of_an_anion_over_that_travel_e": -1.99, "images": {"charge_switched_uC_per_cm2": [0.0, 8.0, 18.6, 32.6, 49.2, 67.8, 83.8, 98.4, 111.0, 120.2, 127.6], "energy_meV_per_formula_unit": [0.0, 4.7, 23.5, 57.4, 93.1, 107.9, 92.1, 54.2, 21.1, 5.0, 0.8], "largest_force_left_eV_per_A": 0.07}}, "top": {"r²SCAN+rVV10": {"a_b_c_A": [5.22, 4.983, 4.989], "angles_deg": [88.7, 88.4, 88.0], "volume_per_cation_site_A3": 32.4, "by_element": {"Ca": {"coordination": 5.4, "bond_A": 2.263, "bader_charge_e": 1.57}, "Zr": {"coordination": 6.1, "bond_A": 2.111, "bader_charge_e": 2.67}, "O": {"coordination": 3.1, "bond_A": 2.103, "bader_charge_e": -1.34}}, "mean_anion_shifts_from_fluorite_A": {"tetragonal_along_a": 0.37, "polar_along_c": 0.631, "antipolar_along_c": 0.63}, "mean_stress_in_the_plane_GPa": -9.4}, "gap_eV": {"r²SCAN+rVV10": 3.66, "HSE06": 4.79}}}}, "lowest_free_path_found": {"search": "PET-MAD relaxed 2 paths, towards 1 reversed state. The one that was kept, by its r²SCAN+rVV10 top, began as the route across the cation planes, taken by single rows of oxygen. It has 4 high summits in PET-MAD, of which r²SCAN+rVV10 refined 1.", "barrier_meV_per_formula_unit": {"r²SCAN+rVV10": 18.6, "r²SCAN": 20.0, "PBEsol": 18.6, "LDA": 19.5, "HSE06": 23.3}, "PET-MAD": {"deepest_well_on_the_way_under_both_polar_states_meV_per_formula_unit": 22}, "r²SCAN+rVV10": {"barrier_eV_per_cell": 0.6, "barrier_over_the_lowest_uniform_one": 0.17, "rows_of_oxygen_at_the_top": {"under a fifth of the way": 7, "on their way": 1, "over four fifths of the way": 0}}, "top": {"r²SCAN+rVV10": {"a_b_c_A": [5.199, 5.023, 5.066], "angles_deg": [87.5, 87.8, 87.9], "volume_per_cation_site_A3": 32.99, "by_element": {"Ca": {"coordination": 6.1, "bond_A": 2.287, "bader_charge_e": 1.57}, "Zr": {"coordination": 6.5, "bond_A": 2.121, "bader_charge_e": 2.68}, "O": {"coordination": 3.3, "bond_A": 2.121, "bader_charge_e": -1.34}}, "mean_anion_shifts_from_fluorite_A": {"tetragonal_along_a": 0.341, "polar_along_c": 0.352, "antipolar_along_c": 0.351}, "mean_stress_in_the_plane_GPa": -10.8}, "gap_eV": {"r²SCAN+rVV10": 4.01, "HSE06": 5.17}}}, "changes": {"from": "ZrO2 with Ca on 3.12% of the cation sites and compensating vacancies on 1.56% of the O sites, as a (111) film at 0% biaxial strain", "the barrier to uniform reversal across the cation planes, in meV per formula unit": {"r²SCAN+rVV10": -25.8, "r²SCAN": -23.7, "PBEsol": -24.2, "LDA": -25.6, "HSE06": -23.2, "methods_agree_on_the_sign": "yes"}, "the barrier on the lowest free path found, in meV per formula unit": {"r²SCAN+rVV10": -8.6, "r²SCAN": -7.7, "PBEsol": -8.2, "LDA": -1.6, "HSE06": -3.9, "methods_agree_on_the_sign": "too close to tell", "note": "The two paths lead to different reversed states, by different routes, which the methods can rank differently."}, "the polarisation that reverses across the cation planes, in μC/cm²": {"r²SCAN+rVV10": -1.5, "r²SCAN": -1.0, "PBEsol": -0.7, "LDA": 2.0, "methods_agree_on_the_sign": "no"}}, "r²SCAN+rVV10_structure_at_the_top_across_the_cation_planes": {"cell_A": [[10.438, 0.138, 0.075], [0.209, 9.964, 0.075], [0.209, 0.138, 9.974]], "fractional_positions": {"Ca": "0.0112 0.0082 0.9791", "Zr": "0.0167 0.0074 0.4765; 0.9852 0.2433 0.2248; 0.9868 0.2406 0.7247; 0.0155 0.5112 0.9744; 0.0174 0.5063 0.4737; 0.9893 0.7390 0.2341; 0.9860 0.7405 0.7119; 0.2342 0.0161 0.2313; 0.2315 0.0124 0.7370; 0.2626 0.2376 0.9779; 0.2662 0.2365 0.4781; 0.2359 0.5133 0.2300; 0.2354 0.5136 0.7347; 0.2668 0.7438 0.9749; 0.2690 0.7387 0.4790; 0.5161 0.0121 0.9747; 0.5182 0.0100 0.4748; 0.4850 0.2435 0.2242; 0.4847 0.2408 0.7201; 0.5127 0.5074 0.9748; 0.5151 0.5082 0.4730; 0.4834 0.7446 0.2209; 0.4838 0.7445 0.7222; 0.7383 0.0167 0.2278; 0.7383 0.0174 0.7363; 0.7652 0.2390 0.9762; 0.7670 0.2411 0.4756; 0.7362 0.5154 0.2289; 0.7350 0.5097 0.7345; 0.7529 0.7382 0.9721; 0.7605 0.7318 0.4813", "O": "0.1290 0.1532 0.1056; 0.1255 0.1542 0.3538; 0.1251 0.1450 0.6012; 0.1286 0.1626 0.8496; 0.0527 0.4337 0.2356; 0.1987 0.4252 0.4700; 0.0534 0.4290 0.7433; 0.2009 0.4327 0.9752; 0.1210 0.6598 0.0992; 0.1293 0.6524 0.3548; 0.1292 0.6409 0.5990; 0.1204 0.6629 0.8515; 0.0555 0.9242 0.2539; 0.1998 0.9261 0.4804; 0.0527 0.9231 0.7367; 0.2084 0.9295 0.9681; 0.3769 0.0994 0.1038; 0.3773 0.1011 0.3522; 0.3759 0.0956 0.6043; 0.3779 0.1065 0.8520; 0.3028 0.3253 0.2293; 0.4489 0.3225 0.4805; 0.3035 0.3266 0.7166; 0.4459 0.3245 0.9884; 0.3743 0.6001 0.1034; 0.3779 0.6040 0.3514; 0.3769 0.5964 0.6037; 0.3764 0.6045 0.8521; 0.3029 0.8263 0.2248; 0.4502 0.8232 0.4849; 0.3024 0.8225 0.7235; 0.4534 0.8239 0.9852; 0.6241 0.1487 0.1010; 0.6257 0.1544 0.3519; 0.6270 0.1449 0.5996; 0.6229 0.1570 0.8513; 0.5560 0.4287 0.2368; 0.6988 0.4314 0.4743; 0.5543 0.4253 0.7413; 0.7009 0.4322 0.9709; 0.6235 0.6470 0.0986; 0.6273 0.6572 0.3485; 0.6248 0.6451 0.6031; 0.6218 0.6542 0.8514; 0.5598 0.9249 0.2366; 0.7020 0.9222 0.4692; 0.5572 0.9262 0.7407; 0.7067 0.9347 0.9712; 0.8689 0.1150 0.1085; 0.8773 0.1017 0.3533; 0.8763 0.0979 0.6025; 0.8715 0.1144 0.8492; 0.8034 0.3295 0.2401; 0.9495 0.3232 0.4795; 0.8030 0.3256 0.7144; 0.9441 0.3303 0.9872; 0.8767 0.6095 0.0987; 0.8747 0.6084 0.3517; 0.8739 0.5949 0.6034; 0.8779 0.6112 0.8530; 0.8212 0.8360 0.1816; 0.9442 0.8197 0.4961; 0.8062 0.8267 0.7526"}}, "notes_on_the_results": {"doubts": ["In PET-MAD the free path passes through a structure 22 meV per formula unit below both polar states. The barrier that is given counts from the start, and the climb out of that structure is larger."]}, "run_times": ["tighter r²SCAN+rVV10 relaxations of the phases in our DFT code, 5 runs (95 atoms): 48 to 79 s each on 8 vCPUs (AMD EPYC, Intel Xeon).", "one route's r²SCAN+rVV10 relaxations and elastic bands in our DFT code, with starts and steps from PET-MAD, 3 runs (95 atoms): 802 to 1,210 s each on 8 vCPUs (AMD EPYC, Intel Xeon).", "a search for paths with PET-MAD, and its r²SCAN+rVV10 saddles in our DFT code, 2 runs (95 atoms): 496 to 623 s each on 16 vCPUs (AMD EPYC).", "r²SCAN+rVV10 single points in our DFT code, with a search for lower electronic states and Bader charges (95 atoms): 1,198 s on 8 vCPUs (Intel Xeon).", "the phases, bands and saddle relaxed again in r²SCAN, in our DFT code, with steps from PET-MAD (95 atoms): 1,244 s on 8 vCPUs (Intel Xeon).", "tighter r²SCAN relaxations of the phases in our DFT code (95 atoms): 230 s on 8 vCPUs (Intel Xeon).", "r²SCAN single points in our DFT code, with a search for lower electronic states (95 atoms): 294 s on 8 vCPUs (AMD EPYC).", "the phases, bands and saddle relaxed again in PBEsol, in our DFT code, with steps from PET-MAD (95 atoms): 597 s on 8 vCPUs (Intel Xeon).", "tighter PBEsol relaxations of the phases in our DFT code (95 atoms): 127 s on 8 vCPUs (AMD EPYC).", "PBEsol single points in our DFT code, with a search for lower electronic states (95 atoms): 142 s on 8 vCPUs (Intel Xeon).", "the phases, bands and saddle relaxed again in LDA, in our DFT code, with steps from PET-MAD (95 atoms): 582 s on 8 vCPUs (AMD EPYC).", "tighter LDA relaxations of the phases in our DFT code (95 atoms): 165 s on 8 vCPUs (Intel Xeon).", "LDA single points in our DFT code, with a search for lower electronic states (95 atoms): 121 s on 8 vCPUs (Intel Xeon).", "HSE06 single points in our DFT code, with a search for lower electronic states (95 atoms): 2,500 s on 16 vCPUs (Intel Xeon).", "r²SCAN+rVV10 single points in our DFT code, with a search for lower electronic states and Berry phases (95 atoms): 779 s on 8 vCPUs (AMD EPYC).", "r²SCAN single points in our DFT code, with a search for lower electronic states and Berry phases (95 atoms): 510 s on 8 vCPUs (Intel Xeon).", "PBEsol single points in our DFT code, with a search for lower electronic states and Berry phases (95 atoms): 92 s on 8 vCPUs (AMD EPYC).", "LDA single points in our DFT code, with a search for lower electronic states and Berry phases (95 atoms): 95 s on 8 vCPUs (AMD EPYC).", "HSE06 single points in our DFT code, with a search for lower electronic states (95 atoms): 18 s on one H100."]}